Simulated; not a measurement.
{"formula": "LaTa3O9", "space_group": "Pnma", "property": "electronic permittivity and Born charges", "method": {"name": "HSE06 perturbation theory, with the ions held, on the structure from r²SCAN", "program": "dft", "known_error": "In our tests of HSE06 on 19 crystals without moments, the electronic permittivity was typically 2% from the measured one, and at worst 35% too low."}, "notes": ["Those differ slightly, which adds to the error of any difference between the runs, and can by itself fail a check.", "The indices and the reflectance, at normal incidence, hold well below the gap and above the vibrations, and the polarisability is by Clausius and Mossotti's relation. A single permittivity is a mean over directions, and the single index and the reflectance follow from the mean electronic permittivity. The principal indices are listed lowest first, and the birefringence is their spread.", "Tensors have x along a and y in the plane of a and b, and a Born tensor is that of the atom at its site's listed position, with a row for each direction of the field. An element's sites are numbered in the structure's order.", "The structure's stability wasn't tested in HSE06.", "The values leave out spin–orbit coupling.", "The remaining notes are on the crystal's structure and ground state.", "In a wide-gap oxide of Ti, V, Nb, Ta, Mo or W, the gap in r²SCAN is typically 0 to 15% below the measured edge of absorption, by our tests."], "caution": "Some of these results are doubtful; see the notes after them.", "structure": {"cell": {"a": 6.589, "b": 7.685, "c": 12.528}, "sites": [["La", "4c", 0.0486, 0.25, 0.5231], ["Ta", "4a", 0, 0, 0], ["Ta", "8d", 0.2188, 0.0022, 0.2836], ["O", "4c", 0.1918, 0.25, 0.3186], ["O", "4c", 0.2938, 0.25, 0.7959], ["O", "4c", 0.4364, 0.25, 0.5204], ["O", "8d", 0.0271, 0.0327, 0.1565], ["O", "8d", 0.0899, 0.017, 0.6657], ["O", "8d", 0.2165, 0.5278, 0.4568]], "relaxed_in": "r²SCAN", "starting_structure": "a measured one from the Crystallography Open Database"}, "values": {"electronic_permittivity": 4.77, "refractive_index": 2.18, "principal_refractive_indices": [2.14, 2.163, 2.25], "birefringence": 0.11, "reflectance_below_the_gap": 0.138, "electronic_polarisability_Å3_per_formula_unit": 21.1, "electronic_permittivity_tensor": [[4.68, 0, 0], [0, 5.06, 0], [0, 0, 4.58]], "born_charges_e": [{"site": "La", "mean": 4.46, "tensor": [[4.55, 0, -0.74], [0, 4.49, 0], [-0.7, 0, 4.34]]}, {"site": "Ta1", "mean": 7.32, "tensor": [[6.36, -0.49, -0.6], [-0.99, 7.67, -0.81], [-1.61, 0.18, 7.94]]}, {"site": "Ta2", "mean": 6.74, "tensor": [[6.61, -0.13, -0.04], [-0.26, 8.02, 0.61], [0.72, 0.06, 5.58]]}, {"site": "O1", "mean": -3.1, "tensor": [[-1.36, 0, 0.06], [0, -6.21, 0], [0.01, 0, -1.73]]}, {"site": "O2", "mean": -3.04, "tensor": [[-1.44, 0, -0.15], [0, -6.28, 0], [-0.02, 0, -1.39]]}, {"site": "O3", "mean": -2.98, "tensor": [[-1.94, 0, 0.11], [0, -5.64, 0], [0.02, 0, -1.37]]}, {"site": "O4", "mean": -2.75, "tensor": [[-2.76, 0.04, -0.75], [0.12, -1.27, 0.02], [-0.39, -0.01, -4.21]]}, {"site": "O5", "mean": -2.52, "tensor": [[-3.44, 0.07, -0.92], [0.05, -1.61, 0.32], [-0.58, 0.44, -2.51]]}, {"site": "O6", "mean": -2.8, "tensor": [[-3.49, 0.32, -0.52], [0.36, -2.16, 0.29], [-0.59, 0.09, -2.75]]}]}, "ground_state": {"method": "r²SCAN", "program": "dft", "energy_above_hull_meV_per_atom": 0, "magnetic_order": "none"}, "notes_on_the_results": {"notes": ["The field's k-mesh was a little too coarse. So HSE06's response is corrected by two thirds of the change that r²SCAN shows from that mesh to a converged one, since HSE06's electronic permittivity changed by about that share in our tests. Uncorrected, the mean electronic permittivity is 4.68."]}, "run_times": {"this_property": ["HSE06 single point (52 atoms, 4 k-points): 25 s on 16 vCPUs (AMD EPYC).", "HSE06 DFPT permittivity and Born charges with their ground state (52 atoms, 4 k-points): 24 min on 16 vCPUs (AMD EPYC).", "r²SCAN DFPT permittivity and Born charges with their ground state (52 atoms, 4 k-points): 2.6 min on 16 vCPUs (AMD EPYC).", "r²SCAN DFPT permittivity and Born charges with their ground state (52 atoms, 18 k-points, further k-points of its own for the field's response): 1.9 min on 16 vCPUs (AMD EPYC).", "Together these used 7.8 vCPU-hours."]}}